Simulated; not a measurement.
{"material": "amorphous SiO₂/largely crystalline HfO₂ with an oxide layer of Po", "family": "dipole layers between amorphous silica and largely crystalline hafnia", "design": {"dopant": "Po", "codopant": null, "share": 50}, "added_cations_1e14_per_cm2": {"Po": 7.26}, "method": "Learned potentials made this structure. NEP89 quenched the two films, and PET-MAD relaxed them, and then, with every mass set to 25 u, melted the middle of the stack at 5000 K, held it at 3200 K for 4.5 ps, cooled it to 1400 K in 9 ps and then to 100 K, and relaxed it. r²SCAN at 500 eV (PAW, Γ point, dipole correction) then relaxed it for up to 12 steps, towards 0.12 eV/Å. Atoms tagged 0 stayed where the potentials put them, and those tagged 2 moved as one body. The undoped stacks' and crystalline oxides' values were calculated beforehand in the DFT code, with the same PAW files. A threshold shift is the vacuum step of a blank, which is the same stack with a layer of HfO₂, less this stack's.", "check_against_measurements": "This method missed its check: for six elements, differences between mean shifts were 0.32 V off, where 0.25 was allowed and predicting no change gives 0.44. That supports a large change's direction, and not its size. The other quantities are unchecked. No measured shift was compared for Po.", "limits": "There is no silicon channel, gate metal or fixed charge, and the layer was put at the interface by hand. The potentials have no explicit long-range electrostatics. PET-MAD's energies favour large dipoles more than r²SCAN's do, so it probably exaggerates differences between layers. The slab's free faces can set its gap. The melt's height is fixed by an assumed volume for each oxide, which the added thickness mostly repeats.", "note": "This is one small glass. Its step scatters from glass to glass by 0.6 to 1.2 V, depending on the layer, so only the mean of many is a prediction. A state's shares are as the DFT code divides it among the atoms, and another division would give other shares.", "zero_of_the_shifts": "The blank only adds HfO₂ to HfO₂, which should shift nothing, yet its vacuum step lies 0.26 ± 0.05 V from that of the stack with no layer, for an unknown cause. So the zero of these shifts is unsure by about that much, and those from the blank were mostly more negative than the measured ones.", "threshold_shift_of_all_cells_V": {"mean": -0.785, "standard_error": 0.059, "cells": 126, "mean_from_the_stack_with_no_layer": -0.517}, "r2SCAN": {"vacuum_step_hafnia_less_silica_eV": -1.631, "slab_gap_eV": 3.615, "highest_filled_state_shares": {"O": 0.89, "Si": 0.0, "Hf": 0.02, "Po": 0.08}, "lowest_empty_state_shares": {"O": 0.48, "Si": 0.01, "Hf": 0.06, "Po": 0.45}, "threshold_shift_V": -0.198, "largest_force_left_eV_per_angstrom": 0.607, "dopants": {"Po": {"effective_coordination_number": 4.0, "oxygen_bond_angstrom": 2.097, "share_of_its_oxygens_on_Si": 0.48, "share_of_its_oxygens_on_Hf": 0.44}}, "Si_O_Si_bridges": 39, "oxygens_on_one_Si": 18, "O_O_bonds": 0}, "structure_from_the_learned_potentials": {"cell_angstrom": [10.5, 10.5, 30.0], "elements": "O O Si O O Si O O O O Si Si O Si O O Si Si Si O Si O O O Si Si O O O O Si Si O O O O Si O O O O O Si O Si Si O Si O O O O Si O O O O O O O O Si O Si Si Si O O Si O O O O O Hf O O O O O O Hf Hf Hf Hf O Hf Hf O O O O O O O Hf O Hf O O O O O O Hf O Hf Hf O O Hf O Hf O O O O O Hf Hf Hf O O Hf O O O Hf O O O Hf Hf O O Hf O O O O Hf Hf O O Po O O O O Po O O Po Po O O O O Po O Po O O O Po O O Po", "tags": "100111001101111001110010100101000110100000010100001100010110011111110101211221212111122111112222212112211222112221221111111122221112212212112222111111111111111111111111", "positions_angstrom": [[9.934, 2.042, 14.349], [4.109, 6.675, 7.566], [1.584, 4.051, 8.089], [0.055, 3.458, 11.609], [6.404, 6.251, 11.504], [1.4, 4.278, 11.245], [2.352, 7.379, 5.812], [8.678, 5.124, 7.706], [3.66, 2.232, 9.981], [8.699, 3.5, 9.793], [1.629, 8.667, 6.533], [4.332, 6.077, 15.025], [1.582, 8.153, 10.766], [1.365, 9.184, 9.563], [9.695, 9.076, 16.007], [1.655, 8.47, 8.159], [7.398, 9.168, 8.622], [3.62, 8.316, 17.114], [6.186, 7.348, 12.695], [2.67, 3.589, 11.99], [3.836, 0.393, 6.391], [2.869, 3.189, 7.621], [5.239, 8.898, 17.189], [0.127, 3.354, 7.925], [4.936, 10.182, 12.15], [7.943, 5.652, 6.342], [7.91, 9.407, 5.522], [10.313, 9.573, 9.595], [6.96, 10.434, 7.702], [4.681, 10.379, 10.528], [5.672, 6.67, 7.985], [6.789, 10.482, 6.081], [5.194, 10.15, 5.841], [2.189, 0.054, 9.774], [6.309, 4.724, 19.799], [5.534, 3.272, 6.747], [9.271, 10.109, 10.688], [0.074, 8.82, 6.045], [6.182, 8.06, 8.681], [6.534, 6.389, 6.654], [7.602, 4.289, 5.47], [2.514, 9.981, 6.139], [3.943, 3.288, 6.391], [9.481, 1.194, 10.768], [9.007, 8.393, 6.248], [10.124, 3.254, 15.401], [3.984, 0.674, 7.996], [2.973, 6.073, 6.56], [8.116, 2.613, 7.372], [3.692, 1.853, 5.637], [9.559, 9.504, 12.171], [1.677, 4.324, 9.674], [9.042, 3.619, 8.22], [3.614, 4.779, 5.737], [7.008, 1.477, 5.437], [3.882, 6.14, 10.656], [8.846, 6.849, 5.695], [1.25, 5.76, 11.865], [5.205, 8.503, 12.141], [8.65, 8.45, 7.846], [5.913, 5.393, 8.954], [3.669, 0.682, 9.562], [8.039, 2.721, 12.285], [9.177, 2.739, 11.139], [4.035, 2.897, 11.399], [5.343, 5.448, 10.541], [4.206, 6.846, 16.452], [5.237, 3.934, 11.148], [7.038, 2.917, 6.206], [7.823, 9.644, 10.102], [1.665, 5.462, 7.311], [3.525, 9.958, 13.067], [0.516, 6.072, 24.557], [7.597, 7.92, 13.184], [2.877, 4.554, 20.461], [8.156, 7.813, 22.548], [5.436, 0.818, 22.743], [6.657, 2.286, 14.837], [8.2, 2.562, 24.503], [4.11, 6.126, 20.898], [0.51, 2.572, 24.562], [5.334, 9.408, 19.091], [2.698, 7.897, 20.52], [6.796, 3.633, 16.364], [5.33, 6.066, 18.625], [0.509, 9.575, 24.563], [6.908, 4.313, 24.13], [8.145, 7.966, 20.309], [9.287, 9.531, 20.978], [2.858, 6.126, 14.361], [6.535, 5.54, 17.162], [7.136, 2.751, 18.06], [8.156, 4.311, 22.545], [8.2, 9.558, 24.509], [5.435, 4.318, 22.74], [1.658, 7.823, 24.134], [0.186, 0.82, 22.746], [2.939, 0.684, 20.346], [2.906, 7.829, 22.547], [3.872, 2.696, 20.855], [9.418, 0.881, 18.744], [8.156, 0.81, 22.55], [5.435, 7.821, 22.742], [9.522, 2.576, 20.848], [5.458, 2.76, 19.2], [0.183, 7.823, 22.747], [4.32, 2.568, 23.029], [6.906, 7.813, 24.133], [3.268, 1.943, 15.065], [4.011, 4.433, 18.739], [1.656, 0.823, 24.137], [8.205, 6.057, 24.503], [9.571, 2.567, 23.032], [6.936, 2.328, 20.578], [5.759, 2.566, 24.557], [2.952, 9.574, 24.508], [3.06, 9.862, 17.512], [1.791, 1.572, 19.064], [8.116, 4.148, 20.394], [0.928, 6.324, 15.262], [0.055, 2.467, 18.709], [0.643, 4.394, 14.815], [0.393, 2.633, 16.744], [8.356, 0.807, 20.378], [2.907, 4.321, 22.544], [2.957, 6.073, 24.498], [2.954, 2.576, 24.506], [9.573, 6.067, 23.031], [9.452, 6.722, 14.481], [4.66, 4.508, 15.416], [4.685, 0.839, 19.258], [9.569, 9.57, 23.035], [6.905, 0.813, 24.135], [4.219, 9.421, 20.886], [5.763, 6.066, 24.554], [4.324, 6.07, 23.026], [8.932, 6.076, 20.816], [0.185, 4.318, 22.746], [1.644, 5.507, 17.135], [1.723, 9.557, 20.265], [1.661, 4.32, 24.132], [4.319, 9.57, 23.033], [5.758, 9.566, 24.561], [2.906, 0.827, 22.551], [2.339, 1.106, 13.502], [5.436, 6.634, 13.988], [9.878, 6.269, 16.696], [8.681, 3.852, 15.826], [7.111, 9.882, 19.712], [0.267, 5.83, 18.656], [4.252, 1.697, 12.46], [4.905, 2.62, 17.15], [1.064, 9.948, 16.784], [7.9, 1.233, 13.728], [1.492, 10.314, 14.881], [6.35, 0.221, 12.683], [1.585, 6.274, 20.51], [9.322, 4.258, 18.737], [8.404, 7.612, 16.413], [1.971, 8.049, 16.424], [3.175, 3.413, 16.492], [0.971, 7.697, 13.503], [8.834, 7.81, 18.475], [3.696, 7.673, 18.715], [9.585, 7.428, 12.583], [1.245, 4.069, 19.412], [6.252, 7.536, 19.668], [2.713, 7.216, 12.183]]}, "structure_after_r2SCAN": {"cell_angstrom": [10.5, 10.5, 30.0], "elements": "O O Si O O Si O O O O Si Si O Si O O Si Si Si O Si O O O Si Si O O O O Si Si O O O O Si O O O O O Si O Si Si O Si O O O O Si O O O O O O O O Si O Si Si Si O O Si O O O O O Hf O O O O O O Hf Hf Hf Hf O Hf Hf O O O O O O O Hf O Hf O O O O O O Hf O Hf Hf O O Hf O Hf O O O O O Hf Hf Hf O O Hf O O O Hf O O O Hf Hf O O Hf O O O O Hf Hf O O Po O O O O Po O O Po Po O O O O Po O Po O O O Po O O Po", "tags": "100111001101111001110010100101000110100000010100001100010110011111110101211221212111122111112222212112211222112221221111111122221112212212112222111111111111111111111111", "positions_angstrom": [[10.108, 1.974, 14.422], [4.109, 6.675, 7.566], [1.584, 4.051, 8.089], [0.143, 3.437, 11.566], [6.653, 6.187, 11.367], [1.483, 4.278, 11.234], [2.352, 7.379, 5.812], [8.678, 5.124, 7.706], [3.758, 2.097, 10.143], [8.722, 3.496, 9.799], [1.629, 8.667, 6.533], [4.513, 6.029, 14.866], [1.408, 8.054, 10.723], [1.393, 9.176, 9.574], [9.937, 9.137, 16.09], [1.655, 8.47, 8.159], [7.398, 9.168, 8.622], [4.194, 8.29, 17.113], [6.409, 7.198, 12.621], [2.749, 3.6, 11.962], [3.836, 0.393, 6.391], [2.869, 3.189, 7.621], [5.839, 8.721, 17.398], [0.127, 3.354, 7.925], [5.241, 10.013, 12.078], [7.943, 5.652, 6.342], [7.91, 9.407, 5.522], [10.428, 9.84, 9.564], [6.96, 10.434, 7.702], [4.989, 10.342, 10.474], [5.672, 6.67, 7.985], [6.789, 10.482, 6.081], [5.194, 10.15, 5.841], [2.447, -0.161, 9.922], [6.871, 4.691, 19.949], [5.534, 3.272, 6.747], [9.323, 10.124, 10.699], [0.074, 8.82, 6.045], [6.182, 8.06, 8.681], [6.534, 6.389, 6.654], [7.602, 4.289, 5.47], [2.514, 9.981, 6.139], [3.943, 3.288, 6.391], [9.365, 1.203, 10.954], [9.007, 8.393, 6.248], [10.4, 3.242, 15.389], [3.984, 0.674, 7.996], [2.973, 6.073, 6.56], [8.116, 2.613, 7.372], [3.692, 1.853, 5.637], [9.678, 9.436, 12.128], [1.736, 4.349, 9.66], [9.042, 3.619, 8.22], [3.614, 4.779, 5.737], [7.008, 1.477, 5.437], [4.026, 6.148, 10.737], [8.846, 6.849, 5.695], [1.349, 5.752, 11.872], [5.414, 8.367, 12.117], [8.65, 8.45, 7.846], [5.913, 5.393, 8.954], [3.843, 0.589, 9.599], [8.156, 2.929, 12.393], [9.211, 2.796, 11.171], [4.155, 2.915, 11.485], [5.457, 5.425, 10.537], [4.522, 7.145, 16.018], [5.349, 3.918, 11.114], [7.038, 2.917, 6.206], [7.906, 9.6, 10.091], [1.665, 5.462, 7.311], [3.783, 10.009, 12.888], [1.088, 6.063, 24.605], [7.776, 7.802, 13.174], [3.368, 4.549, 20.517], [8.728, 7.804, 22.596], [6.007, 0.809, 22.791], [6.964, 2.238, 14.965], [8.772, 2.553, 24.55], [4.651, 6.119, 20.912], [1.082, 2.563, 24.61], [5.975, 9.401, 19.225], [3.218, 7.868, 20.554], [7.157, 3.667, 16.434], [5.852, 6.055, 18.895], [1.08, 9.566, 24.611], [7.48, 4.304, 24.178], [8.751, 7.934, 20.386], [9.887, 9.507, 21.02], [3.072, 6.106, 14.136], [6.816, 5.555, 17.263], [7.687, 2.861, 18.118], [8.728, 4.302, 22.592], [8.772, 9.55, 24.556], [6.007, 4.309, 22.788], [2.23, 7.814, 24.182], [0.757, 0.811, 22.794], [3.496, 0.692, 20.379], [3.478, 7.82, 22.595], [4.425, 2.678, 20.902], [10.002, 0.887, 18.777], [8.728, 0.801, 22.598], [6.007, 7.812, 22.79], [10.122, 2.591, 20.865], [6.01, 2.742, 19.258], [0.755, 7.814, 22.795], [4.892, 2.56, 23.077], [7.478, 7.805, 24.18], [3.286, 1.892, 15.315], [4.538, 4.446, 18.852], [2.228, 0.814, 24.185], [8.777, 6.048, 24.551], [10.143, 2.558, 23.079], [7.527, 2.275, 20.586], [6.331, 2.557, 24.605], [3.523, 9.565, 24.555], [3.591, 9.788, 17.067], [2.344, 1.604, 19.098], [8.717, 4.152, 20.436], [1.198, 6.258, 15.143], [0.584, 2.495, 18.705], [0.866, 4.356, 14.685], [0.726, 2.701, 16.735], [8.976, 0.792, 20.428], [3.478, 4.312, 22.592], [3.528, 6.064, 24.546], [3.526, 2.567, 24.553], [10.145, 6.058, 23.078], [9.684, 6.746, 14.507], [4.752, 4.539, 15.492], [5.21, 0.799, 19.262], [10.141, 9.561, 23.082], [7.477, 0.804, 24.182], [4.77, 9.394, 20.924], [6.334, 6.058, 24.602], [4.895, 6.061, 23.073], [9.523, 6.062, 20.892], [0.757, 4.309, 22.794], [2.151, 5.344, 16.889], [2.317, 9.551, 20.216], [2.233, 4.312, 24.18], [4.891, 9.561, 23.08], [6.33, 9.557, 24.608], [3.478, 0.818, 22.598], [2.67, 1.122, 13.563], [5.667, 6.324, 13.785], [10.293, 6.184, 16.687], [8.998, 3.925, 15.812], [7.761, 9.884, 19.696], [0.887, 5.851, 18.505], [4.474, 1.979, 12.741], [5.372, 2.676, 17.242], [1.49, 9.825, 16.653], [8.119, 1.308, 13.702], [1.849, 10.1, 14.731], [6.54, 0.2, 12.682], [2.094, 6.246, 20.565], [9.922, 4.338, 18.788], [8.818, 7.561, 16.483], [2.07, 7.872, 16.659], [3.518, 3.375, 16.71], [1.141, 7.712, 13.482], [9.36, 7.662, 18.537], [4.109, 7.556, 18.67], [9.749, 7.401, 12.574], [1.886, 4.092, 19.255], [6.813, 7.55, 19.883], [2.765, 7.268, 12.086]]}, "run_times": ["melt and quench of 2 cells with the learned potential PET-MAD, 64 runs (168 atoms): 2,073 to 5,626 s each on 4 vCPUs (AMD EPYC, Intel Xeon).", "r²SCAN relaxation, 128 runs (168 atoms): 518 to 2,267 s each on 16 vCPUs (AMD EPYC, Intel Xeon).", "HSE06 single point, 4 runs (168 atoms): 678 to 897 s each on 16 vCPUs (AMD EPYC)."]}